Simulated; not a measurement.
{"formula": "Ba7SrPd3", "space_group": "Cm", "property": "Bader charges", "method": {"name": "r²SCAN+rVV10, with Bader's analysis of the density", "program": "our DFT code", "known_error": "In our tests on over 100 crystals, our DFT code's and VASP's mean charges of an element differed by 0.01 e in the median, and by about 0.3 e at most, in perchlorates, where our DFT code's match a calculation with all the electrons."}, "notes": ["Sites are numbered by element in the order of the structure's list, and are given only where an element's atoms differ by 0.05 e or more.", "A Bader charge is not an oxidation state: in a salt it's usually smaller, and in an alloy it also counts how the atoms share the space.", "Our own script averages the atoms' charges, and gives any maximum of the density on a bond between two like atoms of a non-metal or metalloid to those atoms.", "Electrons between the atoms, as in an electride, count as an atom's unless the density has a maximum there."], "structure": {"cell": {"a": 14.95, "b": 9.043, "c": 10.782, "beta": 133.63}, "sites": [["Ba", "2a", 0, 0, 0], ["Ba", "2a", 0.0715, 0, 0.6712], ["Ba", "2a", 0.5012, 0, 0.994], ["Ba", "4b", 0.253, 0.2445, 0.5054], ["Ba", "4b", 0.3178, 0.2429, 0.1626], ["Sr", "2a", 0.5618, 0, 0.6641], ["Pd", "2a", 0.2848, 0, 0.334], ["Pd", "4b", 0.0355, 0.2501, 0.8324]], "relaxed_in": "r²SCAN+rVV10", "starting_structure": "a calculated one from the Alexandria database"}, "values": {"mean_charges_e": {"Ba": 0.65, "Sr": 0.85, "Pd": -1.74}, "charges_of_unlike_sites_e": {"Ba1": 0.87, "Ba2": 0.63, "Ba3": 0.55, "Ba4": 0.63, "Ba5": 0.62}, "mean_basin_volumes_Å3": {"Ba": 50.0, "Sr": 40.4, "Pd": 43.9}, "electrons_outside_the_atoms_per_formula_unit": 0.2}, "ground_state": {"method": "r²SCAN+rVV10", "program": "our DFT code", "energy_above_hull_meV_per_atom": 8, "magnetic_order": "none"}, "notes_on_the_results": {"notes": ["The density has maxima away from the nuclei, whose 0.20 electrons per formula unit belong to no atom."]}, "run_times": {"this_property": ["Our DFT code, r²SCAN+rVV10 single point with Bader charges (11 atoms, 180 k-points): 40 s on 16 vCPUs (AMD EPYC)."]}}